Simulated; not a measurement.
{"material": "amorphous Dy₀.₆Si₀.₄O₁.₇ on SiGe₃", "family": "amorphous insulators on silicon, germanium and other cubic channels", "design": {"channel": "SiGe3", "host": "Dy", "guest": "Si", "share": 0.4, "nitrogen": 0}, "what": "band alignment of amorphous Dy₀.₆Si₀.₄O₁.₇ and SiGe₃(001), as the mean of 10 stacks", "method": "A stack is periodic, with two abrupt interfaces on SiGe₃(001), and has no native oxide, interlayer, hydrogen or fixed charge. The insulator has just enough extra anions to take the electrons of the faces' cut bonds. The channel is an unstrained, ordered cell of eight atoms, and not a random alloy. The insulator was melted and quenched between the faces by the learned potential PET-MAD, with every mass set to 25 u, under restraints that keep the channel whole, its back bonds free of anions, the anions apart and the film unpolarised. Then r²SCAN relaxed it for up to about eight steps at one k-point, with the channel's inner planes held, and lined up the two sides by the potentials at their atoms. The insulator's edges are medians over 6 cells of the glass alone, which PET-MAD quenched and r²SCAN relaxed. They are from PBE0 with 1/ε∞ of exact exchange, in one snapshot of PET-MAD's zero-point and 300 K vibrations. The channel's edges are HSE06's at r²SCAN's lattice, with the valence edge raised as spin–orbit coupling raises r²SCAN's. The code is our DFT code, but for the channel's lattice and spin–orbit shift and the glass's ε∞, which are VASP's. The optical permittivity is from r²SCAN in VASP.", "check_against_measurements": {"summary": "This method failed its check, against internal photoemission from one group on 12 channels and photoemission from seven groups on silicon. Between channels, a change in the insulator's conduction edge over the channel's valence edge was 0.68 eV off (root mean square), where 0.5 was allowed and predicting no change gives 0.70. A change of insulator was 0.69 eV off for electrons, against 0.64, and 0.87 for holes, against 0.92. Without silica, both were about twice as far off as predicting no change. Against internal photoemission, the conduction edges of insulators other than silica lay 0.5 eV too low on silicon, on average, and 0.5 eV too high on germanium. Barriers for holes were 0.7 eV too high on average, and Al₂O₃'s and HfO₂'s on silicon 0.9 to 2.3 eV too high. Nine of the alloy channels weren't compared, SiGe among them. The channel's gap, which the barrier for electrons subtracts, is unchecked, as are the density, the permittivity and the bonds.", "properties": {}}, "known_limit": "Where our DFT code holds a lanthanide's 4f shell in the core, it uses pslibrary's PAW files with an added f projector. That projector was set by agreement with VASP, so a repeat in VASP isn't wholly independent.", "caveats": ["The potential feels no long-range field, and it sets where the ions near the interface end up, and so the interface's dipole. Melting eight pairs again in r²SCAN moved their mean barriers by up to 0.7 eV, and the standard errors leave that out.", "A stack has a gap if r²SCAN gives it over 0.3 eV at its one k-point. The others are averaged in, and the mean is unsound if they are the majority.", "The learned potential treated Dy as Y. DFT has Dy with its 4f shell in the core, so the edges leave out any 4f levels.", "By our own rule, a cell is partly crystallised if its cations' strongest Bragg peak is over half a perfect crystal's. Glassy ones have 0.15 to 0.4 of it, and some lie between.", "The hybrid's gaps of these glasses can miss those of real films by about 2 eV either way. Silica's is 9.9 eV against a measured 8.9 (Afanas'ev and Stesmans, 2000)."], "percent_of_stacks_with_a_gap": 60.0, "channel_gap_ev": 0.817, "values": {"electron_barrier_ev": 2.967, "hole_barrier_ev": 3.135, "insulator_gap_ev": 6.92, "density_g_cm3": 6.035, "optical_permittivity": 3.148}, "standard_errors_of_sampling": {"electron_barrier_ev": 0.171, "hole_barrier_ev": 0.158, "insulator_gap_ev": 0.108, "density_g_cm3": 0.056, "optical_permittivity": 0.019}, "standard_deviation_between_stacks_ev": 0.463, "with_the_glass_edges_from": {"r2scan": {"electron_barrier_ev": 2.184, "hole_barrier_ev": 1.655}, "hse06": {"electron_barrier_ev": 2.517, "hole_barrier_ev": 2.371}, "dielectric_dependent_pbe0_at_rest": {"electron_barrier_ev": 3.072, "hole_barrier_ev": 3.221}}, "partly_crystallised_but_counted_with_the_rest": {"stacks": "0 of 10", "cells_of_the_glass": "0 of 6"}, "definitions": "The barrier for holes is the channel's valence edge less the insulator's, and that for electrons is the insulator's conduction edge less the channel's. By our own rule, the glass's valence edge passes over one filled level for every 20 anions, which in oxides usually puts it 0.2 to 0.7 eV under the highest, and with nitrogen can put it further. Its conduction edge passes over up to as many empty levels that are spread over fewer than ten atoms.", "run_times": ["r²SCAN and HSE06 on the channel's crystal in our DFT code (8 atoms): 227 s on 16 vCPUs (AMD EPYC).", "melt, quench and vibrations of the glass with PET-MAD, 6 runs (108 atoms): 1,056 to 2,107 s each on 4 vCPUs (AMD EPYC, Intel Xeon).", "r²SCAN relaxation of the glass in our DFT code, 6 runs (108 atoms): 201 to 553 s each on 16 vCPUs (AMD EPYC, Intel Xeon).", "levels of the glass in our DFT code, once with HSE06 and twice with dielectric-dependent PBE0, 6 runs (108 atoms): 202 to 467 s each on 16 vCPUs (AMD EPYC, Intel Xeon).", "melt and quench of the insulator on the channel with PET-MAD, 10 runs (231 atoms): 1,111 to 1,419 s each on 16 vCPUs (AMD EPYC, Intel Xeon).", "r²SCAN relaxation of the stack in our DFT code, 10 runs (231 atoms): 155 to 488 s each on 16 vCPUs (AMD EPYC, Intel Xeon)."]}